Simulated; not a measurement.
{"formula": "ZnAlON", "space_group": "Pmc2_1", "property": "band gap", "method": {"name": "HSE06, without phonons or spin–orbit coupling, but for the values that name the coupling", "program": "dft", "known_error": "In our tests on 150 semiconductors to which it gave 1 to 4 eV, HSE06 missed the measured gap by 0.3 eV on average, and was up to about 1 eV too narrow in ionic ones."}, "structure": {"cell": {"a": 3.161, "b": 5.446, "c": 5.157}, "sites": [["Zn", "2a", 0, 0.1806, 0], ["Al", "2b", 0.5, 0.3437, 0.4848], ["O", "2a", 0, 0.1888, 0.5871], ["N", "2b", 0.5, 0.347, 0.1282]], "relaxed_in": "r²SCAN", "starting_structure": "a calculated one from the Open Quantum Materials Database"}, "values": {"band_gap_eV": 2.51, "gap_type": "direct", "valence_top_at": "Γ", "conduction_bottom_at": "Γ", "least_direct_gap_eV": 2.51, "band_gap_with_spin_orbit_eV": 2.51}, "ground_state": {"method": "r²SCAN", "program": "dft", "energy_above_hull_meV_per_atom": 59, "band_gap_eV": 1.59, "magnetic_order": "none"}, "notes_on_the_results": {"notes": ["Spin–orbit coupling doesn't change the gap in r²SCAN on this structure, and so is taken not to change HSE06's.", "The remaining notes are on the crystal's structure and ground state.", "The crystal lies 59 meV per atom above another structure of this formula, one from OQMD in space group Pmc2_1 too but with its atoms arranged differently."]}, "run_times": {"this_property": ["HSE06 single point with band energies (8 atoms, 108 k-points, bands at 3 k-points): 12 s on 16 vCPUs (AMD EPYC).", "r²SCAN+SOC single point with band energies (8 atoms, 90 k-points, with a search for the band edges over many further k-points): 15 s on 16 vCPUs (AMD EPYC).", "Together these used 7.2 vCPU-minutes.", "Of these, the runs added for a study of the band edges with spin–orbit coupling (methods run: r²SCAN+SOC) used 4.0 vCPU-minutes.", "A calculation may also rest on runs that weren't added for it."]}}